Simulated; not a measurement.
{"material": "amorphous SnTiO₄ on GaN", "family": "amorphous insulators on GaN and silicon carbide", "design": {"channel": "GaN", "host": "Ti", "guest": "Sn", "share": 0.5, "nitrogen": 0}, "what": "one cell of amorphous SnTiO₄", "formula": "Sn18Ti18O72", "method": "Quenched from the melt with the learned potential PET-MAD, which also gave the vibrations, and relaxed with its cell in r²SCAN (our DFT code). The gap with vibrations is from one snapshot, so its difference from the gap at rest is noisy. A gap is at Γ. It passes over one filled level for every 20 anions, and up to as many empty ones that are spread over fewer than ten atoms. The optical permittivity is from r²SCAN in VASP.", "check_against_measurements": {"summary": "Barriers for holes were compared with 18 photoemission values from three groups, mostly of simple oxides on GaN. A change of insulator within one group's values was 0.63 eV off, against 1.03 eV for predicting no change, but among the metal oxides alone it was hardly better than predicting no change. Barriers for electrons failed the same check (1.6 eV off, no better than no change), and oxynitrides, the interface's own dipole and the other properties are unchecked.", "properties": {"barrier for holes": {"bar": "missed, with an error in a change of 0.63 eV, where 0.5 was allowed and predicting no change gives 1.03", "least_change_taken_as_resolved": "0.65 eV"}}, "failed": {"barrier for electrons": "an error in a change of 1.63 eV, against a bar of 0.50 and 1.60 for predicting no change"}}, "known_limit": "Against 12 measured cases on GaN and SiC, ten of this method's conduction edges were within about 0.8 eV, as often high as low. MgO's was about 3 eV too low, and that of an oxide of Al and Ti 1.5 eV too high. So a change in the barrier for electrons between insulators was no better than predicting none.", "caveats": ["By our own rule, a cell is partly crystallised if its cations' strongest Bragg peak is over half a perfect crystal's. Glassy ones have 0.15 to 0.4 of it, and some lie between.", "The hybrid's gaps of these glasses can miss those of real films by about 2 eV either way. Silica's is 9.9 eV against a measured 8.9 (Afanas'ev and Stesmans, 2000), and MgO's barriers on GaN are 2.3 eV for holes and 0.1 for electrons, against a measured 1.2 and 2.8 (Supardan and colleagues, 2019)."], "quench_ps": 15.0, "partly_crystallised": false, "density_g_cm3": 4.661, "optical_permittivity_zz": 4.276, "gap_ev": {"r2scan": 3.011, "hse06": 4.06, "dielectric_dependent_pbe0": 4.656, "dielectric_dependent_pbe0_with_vibrations": 4.461}, "cations": {"Sn": {"anions_around": 5.556, "median_bond_angstrom": 2.051}, "Ti": {"anions_around": 5.667, "median_bond_angstrom": 1.955}}, "largest_force_left_ev_angstrom": 0.024, "structure_from_learned_potential": {"lattice_angstrom": [[11.447, 0.0, 0.0], [0.0, 11.447, 0.0], [0.0, 0.0, 11.447]], "sites_fractional": [["Ti", 0.802, 0.5482, 0.8049], ["O", 0.381, 0.3012, 0.299], ["O", 0.2916, 0.169, 0.011], ["Ti", 0.5196, 0.4792, 0.9275], ["Sn", 0.1342, 0.5573, 0.3129], ["Ti", 0.5343, 0.2499, 0.2543], ["O", 0.9877, 0.3417, 0.2624], ["Ti", 0.8839, 0.3909, 0.375], ["Sn", 0.5634, 0.7598, 0.0898], ["O", 0.7193, 0.8203, 0.0372], ["Sn", 0.0931, 0.4657, 0.7908], ["O", 0.9999, 0.7924, 0.0052], ["O", 0.0492, 0.9596, 0.4385], ["Sn", 0.4385, 0.1783, 0.6431], ["Sn", 0.1586, 0.7619, 0.953], ["Sn", 0.8605, 0.7105, 0.0556], ["Ti", 0.76, 0.7604, 0.3309], ["O", 0.2428, 0.5138, 0.678], ["Sn", 0.2201, 0.6956, 0.6812], ["O", 0.243, 0.0437, 0.1782], ["O", 0.6703, 0.4639, 0.8709], ["O", 0.2715, 0.6579, 0.0319], ["O", 0.2091, 0.4308, 0.4056], ["Ti", 0.7402, 0.0421, 0.7212], ["O", 0.4849, 0.8623, 0.4773], ["O", 0.6298, 0.1474, 0.3261], ["Sn", 0.9127, 0.2915, 0.6322], ["O", 0.3983, 0.7336, 0.6821], ["O", 0.0714, 0.6782, 0.5798], ["O", 0.5892, 0.359, 0.1506], ["O", 0.7904, 0.6898, 0.8823], ["O", 0.2061, 0.9233, 0.0106], ["O", 0.538, 0.3368, 0.6467], ["O", 0.6246, 0.7879, 0.7005], ["Ti", 0.1407, 0.0196, 0.3195], ["O", 0.4531, 0.8712, 0.1519], ["O", 0.7979, 0.2927, 0.4894], ["O", 0.436, 0.003, 0.9107], ["O", 0.322, 0.5456, 0.2546], ["Sn", 0.5224, 0.7056, 0.5619], ["O", 0.8316, 0.6403, 0.6667], ["O", 0.7603, 0.2284, 0.8919], ["O", 0.189, 0.1779, 0.3392], ["O", 0.2247, 0.356, 0.1477], ["Ti", 0.0938, 0.0351, 0.0713], ["O", 0.549, 0.4096, 0.3962], ["O", 0.7661, 0.3835, 0.6971], ["O", 0.7027, 0.9032, 0.3182], ["O", 0.9838, 0.5296, 0.3949], ["Sn", 0.3731, 0.0027, 0.0671], ["O", 0.8153, 0.5463, 0.0747], ["O", 0.6434, 0.6729, 0.238], ["Sn", 0.6631, 0.4147, 0.5373], ["O", 0.1008, 0.1908, 0.1275], ["O", 0.2691, 0.9443, 0.3673], ["Ti", 0.9353, 0.5852, 0.548], ["O", 0.9881, 0.0801, 0.9527], ["O", 0.5572, 0.5873, 0.0511], ["O", 0.6112, 0.1507, 0.7145], ["O", 0.7162, 0.9767, 0.5632], ["O", 0.4111, 0.9928, 0.6814], ["O", 0.1017, 0.5258, 0.1438], ["Sn", 0.7773, 0.8019, 0.6014], ["O", 0.0351, 0.9745, 0.1995], ["O", 0.3895, 0.4305, 0.0241], ["O", 0.7685, 0.42, 0.284], ["O", 0.1171, 0.6428, 0.8202], ["O", 0.8735, 0.7382, 0.2284], ["Ti", 0.3863, 0.4497, 0.3879], ["Ti", 0.6525, 0.2955, 0.8056], ["Ti", 0.2768, 0.2115, 0.1927], ["Ti", 0.0551, 0.3459, 0.1225], ["O", 0.2497, 0.8194, 0.813], ["O", 0.6787, 0.9845, 0.8604], ["Sn", 0.677, 0.5073, 0.1673], ["Ti", 0.4082, 0.4632, 0.6493], ["O", 0.9323, 0.5005, 0.8597], ["Sn", 0.4197, 0.869, 0.805], ["O", 0.0274, 0.2688, 0.5047], ["Sn", 0.1981, 0.2699, 0.4874], ["O", 0.4702, 0.0939, 0.4873], ["O", 0.3567, 0.347, 0.5291], ["O", 0.9502, 0.3149, 0.0073], ["Sn", 0.3285, 0.3021, 0.9132], ["O", 0.8241, 0.8897, 0.7424], ["O", 0.5706, 0.5449, 0.6222], ["Sn", 0.3366, 0.9616, 0.5228], ["O", 0.0207, 0.2921, 0.7776], ["O", 0.4341, 0.5146, 0.8052], ["O", 0.2671, 0.131, 0.5738], ["O", 0.8658, 0.1399, 0.7153], ["O", 0.8011, 0.5111, 0.4853], ["O", 0.6763, 0.7214, 0.4778], ["O", 0.3371, 0.29, 0.7413], ["Ti", 0.2719, 0.5157, 0.0997], ["O", 0.5353, 0.7801, 0.9076], ["O", 0.4429, 0.1448, 0.1668], ["O", 0.1858, 0.409, 0.9267], ["Ti", 0.074, 0.8058, 0.4652], ["Ti", 0.9261, 0.2103, 0.8934], ["Sn", 0.607, 0.0022, 0.4248], ["O", 0.8969, 0.7652, 0.4716], ["O", 0.2133, 0.8366, 0.5673], ["O", 0.3961, 0.5714, 0.503], ["O", 0.517, 0.3095, 0.8957], ["O", 0.9945, 0.465, 0.6352], ["O", 0.1304, 0.7271, 0.3431], ["Ti", 0.6942, 0.829, 0.8554]]}, "structure_after_r2scan": {"lattice_angstrom": [[11.252, -0.118, -0.183], [-0.118, 11.202, 0.16], [-0.183, 0.16, 11.737]], "sites_fractional": [["Ti", 0.8042, 0.5428, 0.8044], ["O", 0.4011, 0.3028, 0.2879], ["O", 0.2637, 0.1578, 0.0088], ["Ti", 0.5333, 0.4543, 0.9583], ["Sn", 0.1284, 0.5587, 0.3066], ["Ti", 0.5416, 0.2524, 0.2294], ["O", 0.9714, 0.3287, 0.2759], ["Ti", 0.8728, 0.3851, 0.385], ["Sn", 0.5683, 0.7636, 0.0826], ["O", 0.7259, 0.8219, 0.0307], ["Sn", 0.0954, 0.469, 0.7907], ["O", 0.0042, 0.7886, 0.9966], ["O", 0.0147, 0.9644, 0.4038], ["Sn", 0.4418, 0.1797, 0.6452], ["Sn", 0.161, 0.7588, 0.9438], ["Sn", 0.8661, 0.7149, 0.0625], ["Ti", 0.7638, 0.769, 0.3347], ["O", 0.2476, 0.5208, 0.6842], ["Sn", 0.2165, 0.7069, 0.678], ["O", 0.2602, 0.0362, 0.1888], ["O", 0.6737, 0.4536, 0.8779], ["O", 0.2672, 0.6483, 0.0257], ["O", 0.2091, 0.4316, 0.3973], ["Ti", 0.7457, 0.039, 0.7197], ["O", 0.4753, 0.8771, 0.4683], ["O", 0.6273, 0.1524, 0.3196], ["Sn", 0.9161, 0.2955, 0.6367], ["O", 0.395, 0.739, 0.6772], ["O", 0.0823, 0.6842, 0.559], ["O", 0.6003, 0.3689, 0.1218], ["O", 0.7918, 0.6818, 0.8859], ["O", 0.214, 0.9177, 0.0104], ["O", 0.5412, 0.3363, 0.6621], ["O", 0.623, 0.7836, 0.6973], ["Ti", 0.114, 0.0299, 0.2987], ["O", 0.4599, 0.8733, 0.1423], ["O", 0.7903, 0.2921, 0.5031], ["O", 0.4349, 0.0123, 0.906], ["O", 0.3176, 0.5426, 0.2437], ["Sn", 0.5081, 0.7125, 0.5517], ["O", 0.8359, 0.6371, 0.6661], ["O", 0.7691, 0.2197, 0.8929], ["O", 0.2073, 0.1759, 0.3492], ["O", 0.2134, 0.3414, 0.1479], ["Ti", 0.1057, 0.032, 0.0631], ["O", 0.5479, 0.4345, 0.4108], ["O", 0.7676, 0.3865, 0.7029], ["O", 0.7032, 0.913, 0.3245], ["O", 0.979, 0.5265, 0.3944], ["Sn", 0.3738, 0.0047, 0.0593], ["O", 0.828, 0.5466, 0.0943], ["O", 0.6433, 0.6793, 0.2385], ["Sn", 0.6577, 0.4231, 0.5498], ["O", 0.0884, 0.1639, 0.1669], ["O", 0.2265, 0.9323, 0.3817], ["Ti", 0.9371, 0.594, 0.5408], ["O", 0.9983, 0.0721, 0.9463], ["O", 0.5629, 0.588, 0.0523], ["O", 0.6166, 0.1471, 0.7165], ["O", 0.7158, 0.9804, 0.5628], ["O", 0.4191, 0.9953, 0.6749], ["O", 0.0908, 0.5118, 0.1465], ["Sn", 0.7741, 0.7993, 0.5982], ["O", 0.0437, 0.948, 0.1776], ["O", 0.388, 0.4108, 0.0374], ["O", 0.7475, 0.4032, 0.2952], ["O", 0.109, 0.6507, 0.8079], ["O", 0.8722, 0.752, 0.2299], ["Ti", 0.3884, 0.4684, 0.3936], ["Ti", 0.6528, 0.2882, 0.8133], ["Ti", 0.2842, 0.2059, 0.2051], ["Ti", 0.044, 0.3311, 0.1435], ["O", 0.2536, 0.8239, 0.8121], ["O", 0.6886, 0.9786, 0.8555], ["Sn", 0.6838, 0.5156, 0.1784], ["Ti", 0.4056, 0.4573, 0.6835], ["O", 0.9352, 0.4927, 0.863], ["Sn", 0.4249, 0.8762, 0.8021], ["O", 0.0261, 0.2697, 0.5102], ["Sn", 0.1988, 0.2756, 0.4882], ["O", 0.4718, 0.1094, 0.4873], ["O", 0.3576, 0.3605, 0.5348], ["O", 0.9627, 0.3033, 0.0122], ["Sn", 0.3266, 0.2928, 0.9161], ["O", 0.8282, 0.8838, 0.7371], ["O", 0.5456, 0.5466, 0.6252], ["Sn", 0.333, 0.9767, 0.5163], ["O", 0.0294, 0.2926, 0.78], ["O", 0.4395, 0.4942, 0.8311], ["O", 0.2668, 0.1348, 0.5787], ["O", 0.8747, 0.1396, 0.7192], ["O", 0.7963, 0.5146, 0.4843], ["O", 0.6646, 0.7248, 0.4769], ["O", 0.3407, 0.2889, 0.7467], ["Ti", 0.2677, 0.5037, 0.0982], ["O", 0.5363, 0.78, 0.9028], ["O", 0.4497, 0.1527, 0.1437], ["O", 0.1957, 0.4135, 0.9216], ["Ti", 0.096, 0.8265, 0.4481], ["Ti", 0.9351, 0.2079, 0.8929], ["Sn", 0.6062, 0.0111, 0.4258], ["O", 0.8888, 0.7628, 0.4702], ["O", 0.2066, 0.8601, 0.5776], ["O", 0.3876, 0.6105, 0.4616], ["O", 0.5194, 0.2857, 0.9083], ["O", 0.9977, 0.4701, 0.6356], ["O", 0.1255, 0.7282, 0.3341], ["Ti", 0.699, 0.819, 0.8467]]}, "run_times": ["r²SCAN and HSE06 on the channel's crystal in our DFT code (4 atoms): 11 s on 16 vCPUs (Intel Xeon).", "melt, quench and vibrations of the glass with PET-MAD, 6 runs (108 atoms): 1,410 to 3,450 s each on 4 vCPUs (AMD EPYC).", "r²SCAN relaxation of the glass in our DFT code, 6 runs (108 atoms): 297 to 1,171 s each on 16 vCPUs (Intel Xeon).", "levels of the glass in our DFT code, once with HSE06 and twice with dielectric-dependent PBE0, 6 runs (108 atoms): 498 to 1,029 s each on 16 vCPUs (Intel Xeon).", "melt and quench of the insulator on the channel with PET-MAD, 10 runs (291 atoms): 561 to 1,327 s each on 16 vCPUs (AMD EPYC, Intel Xeon).", "r²SCAN relaxation of the stack in our DFT code, 10 runs (381 atoms): 349 to 1,211 s each on 16 vCPUs (Intel Xeon)."]}